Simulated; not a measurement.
{"formula": "Cs2LiTlF6", "space_group": "Fm-3m", "property": "electric field gradients and quadrupole couplings", "method": {"name": "r²SCAN", "program": "dft", "known_error": "In our tests on 74 crystals, 83 quadrupole couplings of various elements lay typically 10% from the measured ones, and within 25% four times in five, though small ones can be far off."}, "notes": ["The gradients are for atoms at rest. Vzz is the tensor's principal value of largest size.", "Spin–orbit coupling is left out, which can move the gradients at and beside Tl. In our tests it moved some heavy elements' by next to nothing, and Bi's in Bi₂Se₃ by over half.", "The remaining notes are on the crystal's structure and ground state.", "The gap of a halide in r²SCAN is typically 25 to 35% too narrow, by our tests."], "values": {"sites": {"Cs": {"Vzz_1e21_V_per_m2": 0.0}, "Li": {"Vzz_1e21_V_per_m2": 0.0}, "Tl": {"Vzz_1e21_V_per_m2": 0.0}, "F": {"Vzz_1e21_V_per_m2": 10.9, "asymmetry": 0.0, "Vzz_axis": "along ⟨100⟩ (along its bonds to Li and Tl)"}}}, "structure": {"cell": {"a": 8.766}, "sites": [["Cs", "8c", 0.25, 0.25, 0.25], ["Li", "4a", 0, 0, 0], ["Tl", "4b", 0.5, 0.5, 0.5], ["F", "24e", 0.25, 0, 0]], "relaxed_in": "r²SCAN", "starting_structure": "a calculated one from the Materials Project"}, "ground_state": {"method": "r²SCAN", "program": "dft", "energy_above_hull_meV_per_atom": 19, "magnetic_order": "none"}, "notes_on_the_results": {"notes": ["Among the atoms of F, Vzz lies along 3 different directions.", "By Löwdin's projections, F's p orbital along the axis of Vzz holds 1.78 electrons, and the two across it 1.91 each on average. These counts move charge from anions to cations, so they compare only between sites with like neighbours, and to about 0.03 electron. In our tests an imbalance of under 0.2 electron followed the gradient poorly."]}, "run_times": {"this_property": ["r²SCAN single point with electric field gradients (10 atoms, 6×6×6 k-mesh): 5 s on 4 vCPUs (Intel Xeon).", "r²SCAN single point (10 atoms, 6×6×6 k-mesh): 7 s on 4 vCPUs (Intel Xeon).", "Together these used 48 vCPU-seconds."]}}